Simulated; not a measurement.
{"series": "the step the O vacancy + H₂ → 2 H on its cations, at the O vacancy of amorphous SiO₂ in a stack of amorphous SiO₂ on amorphous InGaZnO₄, by its depth at interface 2, amorphous InGaZnO₄ over amorphous SiO₂", "what_changes": "its depth, and with it the local bonds and strain, which differ from site to site", "about": "These values are gathered from the members' own records, and the series may have further members that aren't given here. A pair of members is compared in the methods that have both. The methods disagree on it if two put it in opposite orders, each by more than any stated margin, and it's otherwise too close to tell if one is within that margin. Signs are counted likewise. A percentage is null where the mean size is within the margin. Agreement between methods doesn't show that they're right.", "quantities": [{"quantity": "the barrier from the start, in eV", "methods_and_checks": ["Plane-wave PAW DFT, with waves that fade out about a cutoff of 510 eV and end at 561, the one k-point (¼, ¼, ¼) and 0.01 eV of Gaussian smearing. A learned potential proposed each route, and r²SCAN and HSE06 each relaxed its ends and its elastic band, unless a member's note says otherwise. The other hybrids are single points on HSE06's path, and the other functionals on r²SCAN's. Each member has its own lowest route, so the partner atoms can differ, as well as what the series changes. A route has a start and an end. Each is this route's own local minimum, with the reactants or the products side by side, and their lowest form can lie well under it. A site alone was relaxed once from the clean stack's structure, with no search for lower forms. Against 10 measured activation energies of H₂'s reaction with dangling bonds and of the H's loss, with zero-point terms, HSE06 was 0.35 eV off on average (16% of their size). That missed our marks, but beat predicting no change between like cases. The others' mean misses were: HISS 0.36 eV (17%), r²SCAN 0.39 eV (18%). At the Si and Ge of a channel, its barriers counted from H₂ in the gas were on average 0.33 eV too low (21%), and its energies to free an H atom 0.48 eV too high (18%). Some of the measured barriers count from H₂ dissolved in the oxide, which could move that first error by 0.1 eV (6%) either way. Those are all in Si, SiGe, SiC or SiO₂, and no other material's, passivant's or step's energy was checked."], "members": [{"member": "at a depth of -0.7 Å (O222, which was bonded to one In, one Si and one Zn)", "note": "The two paths differ in whether Ga4–O79 changes, so some of the functionals' spread may come from that.", "HSE06": 0.86, "HISS": 0.87, "r²SCAN": 0.93, "r²SCAN+rVV10": 0.94, "RPBE": 1.0}, {"member": "at a depth of 0.1 Å (O180, which was bonded to two In and one Si)", "note": "The two paths differ in whether In34–O103 changes, so some of the functionals' spread may come from that.", "HSE06": 1.36, "HISS": 1.39, "r²SCAN": 1.35, "r²SCAN+rVV10": 1.36, "RPBE": 1.23}], "agreement": {"margin": 0.05, "all methods": {"on_each_member's_sign": {"agree": 2, "disagree": 0}, "on_each_pair's_order": {"agree": 1, "disagree": 0}}, "HISS against HSE06": {"on_each_member's_sign": {"agree": 2, "disagree": 0}, "on_each_pair's_order": {"agree": 1, "disagree": 0}, "mean_difference": 0.02, "mean_absolute_difference_as_percent_of_the_mean_size": 1.8, "mean_absolute_difference_in_changes_between_members_as_percent_of_their_mean_size": 4.0}, "r²SCAN against HSE06": {"on_each_member's_sign": {"agree": 2, "disagree": 0}, "on_each_pair's_order": {"agree": 1, "disagree": 0}, "mean_difference": 0.03, "mean_absolute_difference_as_percent_of_the_mean_size": 3.6, "mean_absolute_difference_in_changes_between_members_as_percent_of_their_mean_size": 16.0}, "r²SCAN+rVV10 against HSE06": {"on_each_member's_sign": {"agree": 2, "disagree": 0}, "on_each_pair's_order": {"agree": 1, "disagree": 0}, "mean_difference": 0.04, "mean_absolute_difference_as_percent_of_the_mean_size": 3.6, "mean_absolute_difference_in_changes_between_members_as_percent_of_their_mean_size": 16.0}, "RPBE against HSE06": {"on_each_member's_sign": {"agree": 2, "disagree": 0}, "on_each_pair's_order": {"agree": 1, "disagree": 0}, "mean_difference": 0.005, "mean_absolute_difference_as_percent_of_the_mean_size": 12.2, "mean_absolute_difference_in_changes_between_members_as_percent_of_their_mean_size": 54.0}}}, {"quantity": "the reverse barrier, in eV", "methods_and_checks": ["Plane-wave PAW DFT, with waves that fade out about a cutoff of 510 eV and end at 561, the one k-point (¼, ¼, ¼) and 0.01 eV of Gaussian smearing. A learned potential proposed each route, and r²SCAN and HSE06 each relaxed its ends and its elastic band, unless a member's note says otherwise. The other hybrids are single points on HSE06's path, and the other functionals on r²SCAN's. Each member has its own lowest route, so the partner atoms can differ, as well as what the series changes. A route has a start and an end. Each is this route's own local minimum, with the reactants or the products side by side, and their lowest form can lie well under it. A site alone was relaxed once from the clean stack's structure, with no search for lower forms. Against 10 measured activation energies of H₂'s reaction with dangling bonds and of the H's loss, with zero-point terms, HSE06 was 0.35 eV off on average (16% of their size). That missed our marks, but beat predicting no change between like cases. The others' mean misses were: HISS 0.36 eV (17%), r²SCAN 0.39 eV (18%). At the Si and Ge of a channel, its barriers counted from H₂ in the gas were on average 0.33 eV too low (21%), and its energies to free an H atom 0.48 eV too high (18%). Some of the measured barriers count from H₂ dissolved in the oxide, which could move that first error by 0.1 eV (6%) either way. Those are all in Si, SiGe, SiC or SiO₂, and no other material's, passivant's or step's energy was checked."], "members": [{"member": "at a depth of -0.7 Å (O222, which was bonded to one In, one Si and one Zn)", "note": "The two paths differ in whether Ga4–O79 changes, so some of the functionals' spread may come from that.", "HSE06": 1.91, "HISS": 2.1, "r²SCAN": 1.85, "r²SCAN+rVV10": 1.83, "RPBE": 1.72}, {"member": "at a depth of 0.1 Å (O180, which was bonded to two In and one Si)", "note": "The two paths differ in whether In34–O103 changes, so some of the functionals' spread may come from that.", "HSE06": 2.23, "HISS": 2.42, "r²SCAN": 2.25, "r²SCAN+rVV10": 2.25, "RPBE": 1.96}], "agreement": {"margin": 0.05, "all methods": {"on_each_member's_sign": {"agree": 2, "disagree": 0}, "on_each_pair's_order": {"agree": 1, "disagree": 0}}, "HISS against HSE06": {"on_each_member's_sign": {"agree": 2, "disagree": 0}, "on_each_pair's_order": {"agree": 1, "disagree": 0}, "mean_difference": 0.19, "mean_absolute_difference_as_percent_of_the_mean_size": 9.2, "mean_absolute_difference_in_changes_between_members_as_percent_of_their_mean_size": 0.0}, "r²SCAN against HSE06": {"on_each_member's_sign": {"agree": 2, "disagree": 0}, "on_each_pair's_order": {"agree": 1, "disagree": 0}, "mean_difference": -0.02, "mean_absolute_difference_as_percent_of_the_mean_size": 1.9, "mean_absolute_difference_in_changes_between_members_as_percent_of_their_mean_size": 25.0}, "r²SCAN+rVV10 against HSE06": {"on_each_member's_sign": {"agree": 2, "disagree": 0}, "on_each_pair's_order": {"agree": 1, "disagree": 0}, "mean_difference": -0.03, "mean_absolute_difference_as_percent_of_the_mean_size": 2.4, "mean_absolute_difference_in_changes_between_members_as_percent_of_their_mean_size": 31.2}, "RPBE against HSE06": {"on_each_member's_sign": {"agree": 2, "disagree": 0}, "on_each_pair's_order": {"agree": 1, "disagree": 0}, "mean_difference": -0.23, "mean_absolute_difference_as_percent_of_the_mean_size": 11.1, "mean_absolute_difference_in_changes_between_members_as_percent_of_their_mean_size": 25.0}}}, {"quantity": "the reaction energy, in eV", "methods_and_checks": ["Plane-wave PAW DFT, with waves that fade out about a cutoff of 510 eV and end at 561, the one k-point (¼, ¼, ¼) and 0.01 eV of Gaussian smearing. A learned potential proposed each route, and r²SCAN and HSE06 each relaxed its ends and its elastic band, unless a member's note says otherwise. The other hybrids are single points on HSE06's path, and the other functionals on r²SCAN's. Each member has its own lowest route, so the partner atoms can differ, as well as what the series changes. A route has a start and an end. Each is this route's own local minimum, with the reactants or the products side by side, and their lowest form can lie well under it. A site alone was relaxed once from the clean stack's structure, with no search for lower forms. Against 10 measured activation energies of H₂'s reaction with dangling bonds and of the H's loss, with zero-point terms, HSE06 was 0.35 eV off on average (16% of their size). That missed our marks, but beat predicting no change between like cases. The others' mean misses were: HISS 0.36 eV (17%), r²SCAN 0.39 eV (18%). At the Si and Ge of a channel, its barriers counted from H₂ in the gas were on average 0.33 eV too low (21%), and its energies to free an H atom 0.48 eV too high (18%). Some of the measured barriers count from H₂ dissolved in the oxide, which could move that first error by 0.1 eV (6%) either way. Those are all in Si, SiGe, SiC or SiO₂, and no other material's, passivant's or step's energy was checked."], "members": [{"member": "at a depth of -0.7 Å (O222, which was bonded to one In, one Si and one Zn)", "note": "The two paths differ in whether Ga4–O79 changes, so some of the functionals' spread may come from that.", "HSE06": -1.05, "HISS": -1.23, "r²SCAN": -0.92, "r²SCAN+rVV10": -0.88, "RPBE": -0.72}, {"member": "at a depth of 0.1 Å (O180, which was bonded to two In and one Si)", "note": "The two paths differ in whether In34–O103 changes, so some of the functionals' spread may come from that.", "HSE06": -0.87, "HISS": -1.03, "r²SCAN": -0.9, "r²SCAN+rVV10": -0.89, "RPBE": -0.73}], "agreement": {"margin": 0.05, "all methods": {"on_each_member's_sign": {"agree": 2, "disagree": 0}, "on_each_pair's_order": {"agree": 0, "disagree": 0, "too_close_to_tell": 1}}, "HISS against HSE06": {"on_each_member's_sign": {"agree": 2, "disagree": 0}, "on_each_pair's_order": {"agree": 1, "disagree": 0}, "mean_difference": -0.17, "mean_absolute_difference_as_percent_of_the_mean_size": 17.7, "mean_absolute_difference_in_changes_between_members_as_percent_of_their_mean_size": 11.1}, "r²SCAN against HSE06": {"on_each_member's_sign": {"agree": 2, "disagree": 0}, "on_each_pair's_order": {"agree": 0, "disagree": 0, "too_close_to_tell": 1}, "mean_difference": 0.05, "mean_absolute_difference_as_percent_of_the_mean_size": 8.3, "mean_absolute_difference_in_changes_between_members_as_percent_of_their_mean_size": 88.9}, "r²SCAN+rVV10 against HSE06": {"on_each_member's_sign": {"agree": 2, "disagree": 0}, "on_each_pair's_order": {"agree": 0, "disagree": 0, "too_close_to_tell": 1}, "mean_difference": 0.075, "mean_absolute_difference_as_percent_of_the_mean_size": 9.9, "mean_absolute_difference_in_changes_between_members_as_percent_of_their_mean_size": 105.6}, "RPBE against HSE06": {"on_each_member's_sign": {"agree": 2, "disagree": 0}, "on_each_pair's_order": {"agree": 0, "disagree": 0, "too_close_to_tell": 1}, "mean_difference": 0.235, "mean_absolute_difference_as_percent_of_the_mean_size": 24.5, "mean_absolute_difference_in_changes_between_members_as_percent_of_their_mean_size": 105.6}}}]}